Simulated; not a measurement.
{"step": "Ti(CH3)2(Cp)* → Ti(CH3)2* + (Cp)*", "abbreviations": {"Cp": "cyclopentadienyl, C5H5"}, "face": "Ti₅Si₃(0001)", "about": "Part of a network of reactions for the thermal atomic layer deposition of Ti5Si3 on itself. The slab was cut from the crystal at rev-vdW-DF2's lattice (a = 7.444, c = 5.105 Å), and is 7.7 Å thick, with its lowest 53% of atoms held and Si and Ti outermost. In rev-vdW-DF2 it had the lowest surface energy of 13 endings of 3 low-index faces that aren't polar, each in its smallest cell, at chemical potentials midway between those of the film's equilibria with its two neighbouring solids. It's a magnet in rev-vdW-DF2, with up to 0.3 μB on an atom, and the learned potentials that proposed its structures take no spin. In rev-vdW-DF2's tests of this slab with Cl, CO and an adatom, a finer k-mesh than the energies' moved an energy of adsorption by up to 0.005 eV (0.2%), and more held layers by 0.08 eV (3.8%), where the percentages are of those energies' mean size. The moments lie in the slab's held underside, and the calculated crystal has none. They vary by a few μB a cell with the method and the k-mesh, at little cost in energy. r²SCAN+rVV10 would make the clean slab a stronger magnet, and 10 meV an atom lower than without spin, but that state isn't used.", "method": "Plane-wave PAW DFT in our DFT code. rev-vdW-DF2 made the structures and vibrations, from starts that learned potentials proposed, and r²SCAN+rVV10, optB88-vdW and RPBE are single points on those structures. optB88-vdW is close kin to rev-vdW-DF2, so their agreement shows little, and RPBE has no dispersion, so it binds large fragments too weakly. A star marks what is adsorbed. Each fragment is alone in its cell on a clean face, where a film that grows is crowded and rough. Energies are electronic, with no zero-point energy unless they say so. The slab is Ti54Si36, with its lowest 48 atoms held, in a cell of 1.44 nm² by 25 Å, with a dipole correction. Its k-mesh is 2×2 shifted for structures and 3×3 shifted for energies, which are extrapolated from a Gaussian smearing of 0.2 eV. Each energy had a search for lower electronic states. rev-vdW-DF2's also tested for a magnet, and the other methods have spin only where it found one. Wavenumbers are with the slab held still, so by the reduced mass the stretch of a bond to one of its atoms is too low, by up to about half where that atom is much the lighter. Reactants and products are each at their lowest found, and apart, from runs that aren't among those timed here. Atoms count as bonded within 1.22 times the sum of their covalent radii plus 0.1 Å, and hollows of different stacking aren't told apart.", "search": "The learned potential PET-MAD began 64 scans, and refined the lowest. Another learned potential climbed from 32 copies of the lowest tops. A second search began from a low pose of Ti(CH3)2(Cp)* that DFT had relaxed. DFT tried 4 of the lowest paths, and a lower one may exist. Moves between sites and conformers are taken to be faster than the step. One calculator jumped between all these structures, which is the likely cause of any warning on its trajectory's energy.", "known_errors": ["Against 15 barriers of small molecules on Ru, Rh, Ir and NiAl, derived from measurements (three are those of functionals that match molecular beams, one of them RPBE), the mean absolute error was 0.41 eV (46% of the mean size) in rev-vdW-DF2, 0.50 (55%) in r²SCAN+rVV10, 0.35 (39%) in optB88-vdW and 0.16 (18%) in RPBE. On average rev-vdW-DF2 put the 7 from the gas 0.56 eV (77%) too low, the 5 splittings on the surface 0.29 eV (31%) too low and the 3 recombinations 0.28 eV (22%) too high. In rev-vdW-DF2, 29 differences between them of over 0.2 eV (0.87 on average) were 58% off, and 86% had the right sign. So rev-vdW-DF2 missed our pass mark (0.2 eV and 25%, with differences under 50% off and 85% right in sign). RPBE met it. Trends between faces are barely tested. No measured case had a halogen, a precursor or a large ligand, or was on Mo or a silicide.", "In all 26 whole reactions that were checked against tabulated enthalpies (of metal halides, carbonyls and RuO₄), all four methods put the way from the gaseous precursor to the film too far uphill, by a mean 1.6 to 1.9 eV a molecule (47% to 57% of the mean size). Their spread doesn't show this error, and how it's shared among the steps is unknown.", "A random 162 steps were searched again on PET-MAD alone, about three times as hard and from another seed. In rev-vdW-DF2 its top was over 0.1 eV lower (about 14% of a typical barrier) in 24, and that much higher in 11. Only 10 of the lower ones were converged saddles that lead to the products, and those were at most 0.5 eV lower.", "As a test of the program alone, VASP made r²SCAN+rVV10 single points on the same structures for 1099 steps of smaller fragments without spin. Its barriers differed from our DFT code's by a mean 0.004 eV (0.6% of their mean size), and by at most 0.03."], "outcome": "The top is a saddle that was converged on DFT's forces, with a negative curvature along its mode. DFT relaxations from its two sides gave the structures before and after it. Those could stop at 0.05 eV/Å, so either may be a shelf and no true minimum. The Ti–C distance is already 2.69 Å in the minimum before this saddle, which is past what counts as a bond. ", "top_above_the_reactants_eV": {"rev-vdW-DF2": 0.53, "r²SCAN+rVV10": 0.65, "optB88-vdW": 0.63, "RPBE": 0.7, "range": "0.17 eV, 27% of their mean size (0.12 eV without RPBE)"}, "reaction_energy_eV": {"rev-vdW-DF2": -0.1, "r²SCAN+rVV10": 0.0, "optB88-vdW": -0.04, "RPBE": -0.2, "range": "0.20 eV, of values near zero (0.10 eV without RPBE)", "signs": "too near zero to tell"}, "rates": {"about": "By transition-state theory, at kT/h over the highest in free energy of the top and the two sides, with no tunnelling, diffusion or count of equivalent paths. Where two fragments meet, a constant is per site, and is to be multiplied by both coverages. The adsorbate's atoms vibrate harmonically on a rigid slab, with imaginary modes and those under 50 cm⁻¹ raised to that, which understates the entropy of what is loosely bound.", "°C": [200, 300, 400], "forward": {"rev-vdW-DF2_zero_point_change_to_the_top_eV": 0.0, "rev-vdW-DF2_prefactor_over_the_top_at_300_°C_per_s": "8.0e+12", "log10_rate_constant_per_s": {"rev-vdW-DF2": [7.2, 8.3, 9.0], "r²SCAN+rVV10": [6.0, 7.2, 8.1], "optB88-vdW": [6.2, 7.4, 8.2], "RPBE": [5.4, 6.7, 7.7], "range": [1.8, 1.6, 1.3], "range_without_RPBE": [1.2, 1.1, 0.9]}}, "backward": {"rev-vdW-DF2_zero_point_change_to_the_top_eV": -0.07, "rev-vdW-DF2_prefactor_over_the_top_at_300_°C_per_s": "2.0e+12", "log10_rate_constant_per_s": {"rev-vdW-DF2": [6.3, 7.4, 8.2], "r²SCAN+rVV10": [6.1, 7.2, 8.0], "optB88-vdW": [5.9, 7.1, 7.9], "RPBE": [3.4, 5.0, 6.1], "range": [2.9, 2.4, 2.1], "range_without_RPBE": [0.4, 0.3, 0.3]}}}, "in_rev-vdW-DF2": {"apart": {"Ti(CH3)2(Cp)*": "Ti to 3 Si and 4 Ti; C to 1 Ti (×4); H to 1 Ti; C to 3 Ti", "Ti(CH3)2*": "Ti to 3 Si and 3 Ti; C to 1 Ti (×2)", "(Cp)*": "C to 2 Ti (×2); C to 1 Ti (×3)"}, "along_the_path": {"before": {"eV_against_the_top_on_the_structures_mesh": -0.15, "parting_Ti1–C12_Å": 2.69, "bonded": "Ti to 3 Si and 4 Ti; C to 1 Ti (×4); C to 2 Ti (×2)"}, "top": {"eV_against_the_top_on_the_structures_mesh": 0.0, "parting_Ti1–C12_Å": 2.93, "bonded": "Ti to 3 Si and 4 Ti; C to 1 Ti (×4); C to 1 Si and 1 Ti; C to 2 Ti (×2)"}, "after": {"eV_against_the_top_on_the_structures_mesh": -0.39, "parting_Ti1–C12_Å": 3.98, "bonded": "Ti to 3 Si and 3 Ti; C to 1 Ti (×5); C to 2 Ti (×2)"}}, "at_the_top": {"bonds_to_the_slab_Å": {"Ti1–Ti(s)": [2.55, 2.95, 2.97, 3.28], "Ti1–Si(s)": [2.62, 2.66, 2.73], "C2–Ti(s)": [2.29], "C6–Ti(s)": [2.34], "C10–Ti(s)": [2.4], "C12–Si(s)": [2.39], "C12–Ti(s)": [2.41], "C14–Ti(s)": [2.27, 2.49], "C16–Ti(s)": [2.41, 2.42], "C18–Ti(s)": [2.31]}, "own_bonds_Å": {"Ti1–C2": 2.28, "Ti1–C6": 2.27, "C10–C12": 1.49, "C12–C14": 1.52, "C14–C16": 1.49, "C10–C18": 1.4, "C16–C18": 1.45}, "bader_charge_e": -1.13, "bader_charges_e": {"Ti1": 1.24, "C2": -0.54, "C6": -0.54, "C10": -0.15, "C12": -0.37, "C14": -0.41, "C16": -0.33, "C18": -0.14}, "work_function_eV": {"clean": 4.54, "with_it": 3.81}, "d_band_centre_of_the_bonded_atoms_when_clean_eV": 0.99, "moment_of_the_cell_μB": {"clean": 2.07, "with_it": 0.39}, "largest_move_of_a_slab_atom_Å": 0.31, "wavenumbers_cm-1": "10 86 123 136 160 163 166 176 200 226 232 277 293 296 303 367 379 442 513 518 527 586 592 689 713 748 774 784 840 889 892 949 972 1017 1069 1119 1178 1197 1206 1256 1317 1324 1329 1375 1381 1417 2707 2742 2784 2850 2861 2965 2966 2979 3000 3121 3141", "structure_Å": "Ti1 0.00 0.00 1.25; C2 -1.67 1.18 2.26; H3 -2.11 2.21 2.20; H4 -0.82 1.34 2.96; H5 -2.42 0.57 2.79; C6 1.89 0.71 2.28; H7 3.01 0.65 2.22; H8 1.67 1.67 2.78; H9 1.64 -0.12 2.97; C10 -3.26 -2.05 2.10; H11 -3.69 -1.09 2.37; C12 -1.83 -2.25 1.73; H13 -1.11 -1.76 2.43; C14 -1.65 -3.75 1.58; H15 -0.82 -4.20 2.14; C16 -3.01 -4.34 1.77; H17 -3.15 -5.37 2.13; C18 -3.90 -3.28 2.21; H19 -4.93 -3.43 2.53; Ti(s) 0.05 -0.11 -1.29; Ti(s) -2.11 1.69 0.07; Ti(s) 2.58 0.85 0.05; Ti(s) -0.53 -2.89 -0.20; Si(s) -2.12 -0.89 -0.22; Si(s) 0.35 2.19 -0.13; Si(s) 1.76 -1.57 0.02; Ti(s) -3.75 -2.96 -0.07; Ti(s) -2.15 -5.42 -0.20"}}, "doubts": ["Some of these results are doubtful; see the notes after them."], "notes_on_the_results": {"doubts": ["Ti(CH3)2(Cp)* has no spin in r²SCAN+rVV10, which would make the slab a stronger magnet. Its energy includes rev-vdW-DF2's change with spin less the clean slab's, of -0.02 eV.", "Ti(CH3)2(Cp)* had the program's warning on its electronic state: unconfirmed state.", "Ti(CH3)2* has no spin in r²SCAN+rVV10, which would make the slab a stronger magnet. Its energy includes rev-vdW-DF2's change with spin less the clean slab's, of -0.03 eV.", "Ti(CH3)2* had the program's warning on its electronic state: unconfirmed state.", "(Cp)* has no spin in r²SCAN+rVV10, which would make the slab a stronger magnet. Its energy includes rev-vdW-DF2's change with spin less the clean slab's, of -0.02 eV.", "(Cp)* had the program's warning on its electronic state: unconfirmed state.", "On a rigid slab the saddle has no imaginary mode, so its lowest one is left out of the rates.", "The top has no spin in r²SCAN+rVV10, which would make the slab a stronger magnet. Its energy includes rev-vdW-DF2's change with spin less the clean slab's, of -0.02 eV.", "The top had the program's warning on its electronic state: unconfirmed state."]}, "run_times": ["a search for a fragment's poses with the learned potential PET-MAD (109 atoms): 1,041 s on 16 vCPUs (Intel Xeon).", "a search for a step's saddles with the learned potential PET-MAD, 3 runs (109 atoms): 1,733 to 4,500 s each on 16 vCPUs (AMD EPYC, Intel Xeon).", "rev-vdW-DF2 search for a saddle and its ends in our DFT code, with the learned potential PET-MAD choosing the steps, 5 runs (109 atoms): 556 to 4,915 s each on 16 vCPUs (AMD EPYC, Intel Xeon).", "rev-vdW-DF2 relaxation of a slab in our DFT code (90 atoms): 360 s on 16 vCPUs (AMD EPYC).", "rev-vdW-DF2 single point on a slab in our DFT code, with a search for lower electronic states, 4 runs (90 to 109 atoms): 38 to 9,352 s each on 16 vCPUs (AMD EPYC, Intel Xeon).", "r²SCAN+rVV10 single point on a slab in our DFT code, with a search for lower electronic states, 2 runs (90 to 109 atoms): 188 to 334 s each on 16 vCPUs (AMD EPYC, Intel Xeon).", "optB88-vdW single point on a slab in our DFT code, with a search for lower electronic states (90 atoms): 889 s on 16 vCPUs (AMD EPYC).", "RPBE single point on a slab in our DFT code, with a search for lower electronic states (90 atoms): 1,175 s on 16 vCPUs (AMD EPYC).", "searches for saddles and their ends with a learned potential, and not DFT (109 atoms): 33 s on one shared H100.", "rev-vdW-DF2 single point on a slab in our DFT code, with a search for lower electronic states (109 atoms): 981 s on 32 vCPUs (AMD EPYC).", "optB88-vdW single point on a slab in our DFT code, with a search for lower electronic states (109 atoms): 549 s on 32 vCPUs (AMD EPYC).", "RPBE single point on a slab in our DFT code, with a search for lower electronic states (109 atoms): 899 s on 32 vCPUs (AMD EPYC).", "rev-vdW-DF2 force constants of an adsorbate by finite differences in our DFT code, 4 runs (109 atoms): 1,114 to 1,711 s each on 16 vCPUs (AMD EPYC, Intel Xeon)."]}